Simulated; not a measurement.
{"formula": "MoF3", "space_group": "Pm-3m", "property": "a calculation that gave no result", "of": {"calculation": "magnetocrystalline anisotropy", "settings": {"functional": "r2SCAN", "self-consistent": false}}, "method": {"name": "magnetocrystalline anisotropy, for the crystal as relaxed in r²SCAN+U (U = 2.7 eV on Mo)", "program": "dft"}, "notes": ["The remaining notes are on the crystal's structure and ground state.", "A real form can lie above another if it is made at high pressure or temperature. DFT can also misrank two forms, as r²SCAN puts rutile above anatase, and hcp Co above bcc.", "The gap in r²SCAN+U may be too narrow, but a U on Mo or W can also open a gap in a crystal that is really a metal.", "r²SCAN+U can choose the wrong magnetic order, or give one to a crystal that really has none."], "structure": {"cell": {"a": 4.11}, "sites": [["Mo", "1a", 0, 0, 0], ["F", "3d", 0.5, 0, 0]], "relaxed_in": "r²SCAN+U (U = 2.7 eV on Mo)", "starting_structure": "a calculated one from the Materials Project"}, "ground_state": {"method": "r²SCAN+U", "program": "dft", "energy_above_hull_meV_per_atom": 28, "magnetic_order": "antiferromagnetic"}, "notes_on_the_results": {"notes": ["It gave no orbital moments. In r²SCAN the spin moments within atomic spheres are Mo ±1.69 μB. This calculation leaves out the U, so its moments and gap differ from the ground state's. Without spin–orbit coupling, and on a rough k-mesh, the gap is about 2.6 eV. The crystal and its order are cubic, so to second order in the coupling no direction is favoured. The fourth-order constant that is left isn't calculated. No orbital moments are given, since they come from second variation, which fails for this crystal. The finest k-mesh has 64 points, with a smearing of 0.05 eV.", "The remaining notes are on the crystal's structure and ground state.", "The crystal lies 28 meV per atom above another structure of this formula, a measured one (COD 4124659) in space group R-3c."]}, "run_times": {"this_calculation": ["r²SCAN single point with force-theorem magnetic anisotropy, stopped by an error (8 atoms, 4×4×4 k-mesh, spin-polarised): 8 s on 16 vCPUs (AMD EPYC).", "r²SCAN single point (8 atoms, 4×4×4 k-mesh, spin-polarised): 6 s on 4 vCPUs (AMD EPYC).", "Together these used 2.5 vCPU-minutes."]}}